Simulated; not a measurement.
{"formula": "K2AgTaS4", "space_group": "Fddd", "property": "surface energy and band edges", "of": {"face": "(0 0 1)", "termination": "K, with 2 S at 0.21 Å beneath it as cut"}, "method": {"name": "r²SCAN+rVV10 on a slab, with HSE06 for the band edges that are marked so", "program": "dft", "known_error": "In our tests on ten faces, ionisation energies were on average 0.4 eV off in HSE06 and 0.8 in r²SCAN, and up to 1.1 and 1.7 too low (MgO), and seven faces' affinities 0.3 and 0.4 eV off on average, and up to 0.9 and 1.2; the surface energy is untested."}, "notes": ["The cut breaks 10.4 K–S (3.31 Å) bonds per nm², for the two new faces together.", "The slab is bare and stoichiometric. A learned potential (PET-OMat) chose its cut and starting positions, from which r²SCAN+rVV10 relaxed it, with its middle held. A reconstruction may have been missed.", "The values leave out spin–orbit coupling.", "The remaining notes are on the crystal's structure and ground state.", "r²SCAN+rVV10 puts Cu's and Ag's filled d levels too high, so such a compound's gap is typically 0.6 to 1.1 eV too narrow, and can close."], "values": {"surface_energy_J_per_m2": 0.21, "ionisation_energy_eV": 5.13, "electron_affinity_eV": 2.4, "ionisation_energy_hse06_eV": 5.49, "electron_affinity_hse06_eV": 2.08, "gap_at_face_eV": 2.73, "tensile_surface_stress_averaged_over_directions_N_per_m": 0.2, "outer_atoms_move_out_from_slab_middle_A": {"K": -0.14}}, "structure": {"origin_choice": 2, "cell": {"a": 5.907, "b": 13.071, "c": 22.381}, "sites": [["K", "16g", 0.125, 0.125, 0.4434], ["Ag", "8a", 0.125, 0.125, 0.125], ["Ta", "8b", 0.125, 0.125, 0.625], ["S", "32h", 0.0889, 0.2704, 0.9343]], "relaxed_in": "r²SCAN+rVV10", "starting_structure": "a measured one from the Crystallography Open Database", "slab": {"atoms": 32, "thickness_A": 22.4, "surface_cell": {"a": 5.91, "b": 7.17, "gamma": 65.7}}}, "ground_state": {"method": "r²SCAN+rVV10", "program": "dft", "energy_above_hull_meV_per_atom": 0, "magnetic_order": "none"}, "run_times": {"this_property": ["The learned potential PET-OMat, first guess at the structure, which DFT may not use (16 atoms): 10 s on 4 vCPUs (AMD EPYC).", "The learned potential PET-OMat, screening and relaxations of candidate slabs, 3 runs (at most 128 atoms): from 75 s (1 face) to 10 min (15 faces) on 16 vCPUs (AMD EPYC), summing to 14 min.", "r²SCAN+rVV10 relaxation in a fixed cell, 6 runs (cell with vacuum): from 10 s (16 atoms, 9 k-points, 5 steps) to 29 s (48 atoms, 6 k-points, 5 steps) on 16 vCPUs (AMD EPYC), summing to 2.2 min.", "r²SCAN+rVV10 single point, 6 runs: from 12 s (16 atoms, 6 k-points, cell with vacuum) to 23 s (32 atoms, 3 k-points, cell with vacuum) on 4 vCPUs (AMD EPYC), summing to 99 s.", "r²SCAN+rVV10 single point, 6 runs (cell with vacuum): from 12 s (32 atoms, 8 k-points) to 25 s (48 atoms, 8 k-points) on 16 vCPUs (AMD EPYC), summing to 1.7 min.", "r²SCAN+rVV10 single point with band energies, 3 runs (cell with vacuum): from 38 s (32 atoms, 12 k-points, bands at 29 k-points) to 56 s (48 atoms, 8 k-points, bands at 18 k-points) on 16 vCPUs (AMD EPYC), summing to 2.3 min.", "r²SCAN+rVV10 single point with band energies (16 atoms, 24 k-points, bands at 1 k-point): 10 s on 4 vCPUs (AMD EPYC).", "HSE06 single point with band energies (16 atoms, 24 k-points, bands at 1 k-point): 26 s on 16 vCPUs (AMD EPYC).", "HSE06 single point, 3 runs (cell with vacuum): from 15 s (16 atoms, 6 k-points) to 71 s (32 atoms, 6 k-points) on 16 vCPUs (AMD EPYC), summing to 2.1 min.", "Together these used 6.2 vCPU-hours.", "These runs were for 3 cuts of its faces together."]}}